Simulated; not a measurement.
{"material": "amorphous Be₂P₂O₇ on 4H-SiC", "family": "amorphous insulators on GaN and silicon carbide", "design": {"channel": "4H-SiC", "host": "P", "guest": "Be", "share": 0.5, "nitrogen": 0}, "what": "one cell of amorphous Be₂P₂O₇", "formula": "Be22O77P22", "method": "Quenched from the melt with the learned potential PET-MAD, which also gave the vibrations, and relaxed with its cell in r²SCAN (our DFT code). The gap with vibrations is from one snapshot, so its difference from the gap at rest is noisy. A gap is at Γ. It passes over one filled level for every 20 anions, and up to as many empty ones that are spread over fewer than ten atoms. The optical permittivity is from r²SCAN in VASP.", "check_against_measurements": {"summary": "Barriers for holes were compared with 18 photoemission values from three groups, mostly of simple oxides on GaN. A change of insulator within one group's values was 0.63 eV off, against 1.03 eV for predicting no change, but among the metal oxides alone it was hardly better than predicting no change. Barriers for electrons failed the same check (1.6 eV off, no better than no change), and oxynitrides, the interface's own dipole and the other properties are unchecked.", "properties": {"barrier for holes": {"bar": "missed, with an error in a change of 0.63 eV, where 0.5 was allowed and predicting no change gives 1.03", "least_change_taken_as_resolved": "0.65 eV"}}, "failed": {"barrier for electrons": "an error in a change of 1.63 eV, against a bar of 0.50 and 1.60 for predicting no change"}}, "known_limit": "Against 12 measured cases on GaN and SiC, ten of this method's conduction edges were within about 0.8 eV, as often high as low. MgO's was about 3 eV too low, and that of an oxide of Al and Ti 1.5 eV too high. So a change in the barrier for electrons between insulators was no better than predicting none.", "caveats": ["By our own rule, a cell is partly crystallised if its cations' strongest Bragg peak is over half a perfect crystal's. Glassy ones have 0.15 to 0.4 of it, and some lie between.", "The hybrid's gaps of these glasses can miss those of real films by about 2 eV either way. Silica's is 9.9 eV against a measured 8.9 (Afanas'ev and Stesmans, 2000), and MgO's barriers on GaN are 2.3 eV for holes and 0.1 for electrons, against a measured 1.2 and 2.8 (Supardan and colleagues, 2019)."], "quench_ps": 14.7, "partly_crystallised": false, "density_g_cm3": 2.123, "optical_permittivity_zz": 2.107, "gap_ev": {"r2scan": 5.853, "hse06": 6.958, "dielectric_dependent_pbe0": 10.021, "dielectric_dependent_pbe0_with_vibrations": 9.674}, "cations": {"Be": {"anions_around": 3.545, "median_bond_angstrom": 1.587}, "P": {"anions_around": 4.0, "median_bond_angstrom": 1.522}}, "largest_force_left_ev_angstrom": 0.06, "structure_from_learned_potential": {"lattice_angstrom": [[11.919, 0.0, 0.0], [0.0, 11.919, 0.0], [0.0, 0.0, 11.919]], "sites_fractional": [["O", 0.1005, 0.9812, 0.2821], ["O", 0.3617, 0.8722, 0.748], ["O", 0.2283, 0.6223, 0.1368], ["O", 0.6068, 0.0555, 0.98], ["Be", 0.4738, 0.583, 0.6223], ["O", 0.3434, 0.3441, 0.7072], ["Be", 0.2226, 0.1009, 0.7353], ["O", 0.9144, 0.809, 0.0076], ["Be", 0.8108, 0.7332, 0.5401], ["O", 0.7886, 0.6973, 0.8771], ["O", 0.5788, 0.5884, 0.6982], ["O", 0.7309, 0.731, 0.0776], ["P", 0.7167, 0.4465, 0.1966], ["O", 0.556, 0.8001, 0.7183], ["Be", 0.7001, 0.8116, 0.1743], ["O", 0.0294, 0.3014, 0.9066], ["Be", 0.8961, 0.572, 0.4376], ["Be", 0.3451, 0.682, 0.1521], ["Be", 0.0696, 0.2202, 0.9965], ["Be", 0.3994, 0.1483, 0.563], ["P", 0.9818, 0.5952, 0.6119], ["O", 0.9528, 0.8331, 0.2338], ["P", 0.7873, 0.1916, 0.4976], ["P", 0.0319, 0.4256, 0.2866], ["O", 0.2765, 0.8525, 0.9499], ["Be", 0.1682, 0.0499, 0.3811], ["P", 0.9808, 0.9478, 0.2767], ["O", 0.6888, 0.935, 0.1397], ["Be", 0.997, 0.786, 0.1102], ["O", 0.7736, 0.4464, 0.0886], ["O", 0.474, 0.0894, 0.2405], ["P", 0.1245, 0.2837, 0.4516], ["O", 0.3168, 0.5279, 0.9122], ["O", 0.1416, 0.0001, 0.7108], ["O", 0.4195, 0.2982, 0.1839], ["O", 0.6634, 0.1699, 0.4937], ["P", 0.6977, 0.9867, 0.0225], ["Be", 0.1627, 0.6854, 0.6778], ["O", 0.3057, 0.1367, 0.6447], ["O", 0.8178, 0.0533, 0.0222], ["O", 0.7093, 0.575, 0.2415], ["O", 0.979, 0.9272, 0.6019], ["P", 0.1923, 0.5428, 0.8731], ["P", 0.1173, 0.9271, 0.6089], ["O", 0.6761, 0.7699, 0.294], ["O", 0.5358, 0.3062, 0.3603], ["O", 0.0944, 0.4662, 0.1733], ["O", 0.9174, 0.4952, 0.5564], ["O", 0.9642, 0.3275, 0.2521], ["O", 0.1838, 0.6477, 0.8053], ["O", 0.4569, 0.1003, 0.4516], ["Be", 0.458, 0.5959, 0.3252], ["P", 0.4302, 0.6016, 0.9346], ["O", 0.8387, 0.0721, 0.5537], ["O", 0.3172, 0.8337, 0.1527], ["O", 0.2816, 0.0578, 0.8682], ["O", 0.4229, 0.4755, 0.2965], ["O", 0.1161, 0.8437, 0.0841], ["O", 0.984, 0.3669, 0.7159], ["O", 0.4224, 0.7054, 0.8548], ["P", 0.412, 0.0408, 0.3412], ["P", 0.1144, 0.58, 0.1106], ["O", 0.9417, 0.6857, 0.5256], ["O", 0.2888, 0.0644, 0.3334], ["P", 0.6787, 0.6522, 0.3418], ["O", 0.7977, 0.8651, 0.5168], ["Be", 0.9294, 0.3564, 0.5917], ["O", 0.9927, 0.151, 0.0686], ["O", 0.5485, 0.3764, 0.7329], ["O", 0.7603, 0.7082, 0.6583], ["O", 0.4335, 0.9136, 0.3473], ["O", 0.3945, 0.1412, 0.0309], ["O", 0.4002, 0.6952, 0.2706], ["O", 0.7312, 0.8872, 0.9376], ["O", 0.1174, 0.1722, 0.3941], ["O", 0.1534, 0.2379, 0.7438], ["Be", 0.4378, 0.175, 0.151], ["P", 0.8802, 0.1197, 0.116], ["Be", 0.3888, 0.8223, 0.2721], ["P", 0.7962, 0.7752, 0.9772], ["O", 0.9454, 0.6213, 0.7317], ["O", 0.9728, 0.5245, 0.3397], ["O", 0.4272, 0.6429, 0.0521], ["Be", 0.6389, 0.7018, 0.6941], ["P", 0.4879, 0.3709, 0.2632], ["O", 0.0155, 0.6531, 0.125], ["Be", 0.8404, 0.2776, 0.2792], ["O", 0.1972, 0.2034, 0.9948], ["O", 0.1356, 0.3842, 0.3569], ["Be", 0.5684, 0.4923, 0.7824], ["O", 0.4762, 0.2586, 0.5709], ["O", 0.5868, 0.4158, 0.1841], ["O", 0.2262, 0.3024, 0.5245], ["Be", 0.2573, 0.2643, 0.6477], ["P", 0.233, 0.8814, 0.0664], ["O", 0.8076, 0.2073, 0.1659], ["Be", 0.8332, 0.6789, 0.7586], ["O", 0.5685, 0.6173, 0.3952], ["O", 0.2344, 0.0146, 0.0729], ["P", 0.4537, 0.3638, 0.6471], ["O", 0.9343, 0.9676, 0.3997], ["O", 0.3906, 0.6864, 0.6462], ["O", 0.7747, 0.6408, 0.4298], ["O", 0.1089, 0.5873, 0.6094], ["P", 0.4344, 0.769, 0.7352], ["O", 0.9041, 0.0324, 0.2124], ["O", 0.8429, 0.1959, 0.3849], ["O", 0.1459, 0.8061, 0.6373], ["Be", 0.3035, 0.9258, 0.8491], ["O", 0.1597, 0.4366, 0.8084], ["P", 0.8826, 0.9562, 0.5179], ["Be", 0.5484, 0.2184, 0.4563], ["O", 0.5245, 0.5257, 0.9029], ["O", 0.8189, 0.2815, 0.581], ["O", 0.1164, 0.5401, 0.9797], ["P", 0.2809, 0.1094, 0.9903], ["O", 0.7597, 0.3817, 0.2972], ["O", 0.1598, 0.9686, 0.4987], ["O", 0.4441, 0.4696, 0.5734], ["O", 0.0164, 0.309, 0.5093], ["P", 0.0745, 0.3282, 0.7919]]}, "structure_after_r2scan": {"lattice_angstrom": [[12.387, 0.249, 0.291], [0.249, 11.736, 0.025], [0.291, 0.025, 11.372]], "sites_fractional": [["O", 0.0948, 0.0129, 0.2735], ["O", 0.3555, 0.8666, 0.7252], ["O", 0.2214, 0.6058, 0.1446], ["O", 0.6041, 0.087, 0.0337], ["Be", 0.4969, 0.5836, 0.5672], ["O", 0.3452, 0.343, 0.6992], ["Be", 0.2193, 0.0992, 0.7302], ["O", 0.9109, 0.838, 0.0256], ["Be", 0.806, 0.742, 0.5543], ["O", 0.7932, 0.7188, 0.9028], ["O", 0.5865, 0.5792, 0.6641], ["O", 0.7433, 0.7522, 0.1166], ["P", 0.7343, 0.4621, 0.2028], ["O", 0.549, 0.794, 0.7107], ["Be", 0.6966, 0.8308, 0.2149], ["O", 0.0471, 0.3192, 0.9286], ["Be", 0.8767, 0.5693, 0.4432], ["Be", 0.337, 0.6584, 0.1499], ["Be", 0.0793, 0.2218, 0.0101], ["Be", 0.3933, 0.1399, 0.5428], ["P", 0.9696, 0.5939, 0.6142], ["O", 0.9685, 0.8465, 0.2513], ["P", 0.7781, 0.1975, 0.5216], ["P", 0.0193, 0.4337, 0.2894], ["O", 0.2784, 0.84, 0.942], ["Be", 0.1738, 0.0617, 0.3742], ["P", 0.9854, 0.9672, 0.2844], ["O", 0.6946, 0.9592, 0.1841], ["Be", 0.003, 0.801, 0.1177], ["O", 0.8113, 0.4875, 0.1067], ["O", 0.4707, 0.0594, 0.2168], ["P", 0.1206, 0.2967, 0.4581], ["O", 0.3114, 0.5149, 0.8923], ["O", 0.1409, 0.9969, 0.7149], ["O", 0.4818, 0.2731, 0.1432], ["O", 0.6596, 0.1742, 0.5241], ["P", 0.6969, 0.0102, 0.061], ["Be", 0.1489, 0.6836, 0.6614], ["O", 0.2978, 0.1364, 0.6286], ["O", 0.8075, 0.0738, 0.0341], ["O", 0.6706, 0.5796, 0.2505], ["O", 0.9762, 0.9326, 0.6192], ["P", 0.1935, 0.5425, 0.8568], ["P", 0.1106, 0.9312, 0.6077], ["O", 0.6518, 0.7761, 0.3288], ["O", 0.5765, 0.27, 0.3334], ["O", 0.0781, 0.4649, 0.1655], ["O", 0.9123, 0.4899, 0.5639], ["O", 0.9653, 0.3258, 0.2691], ["O", 0.1883, 0.6496, 0.7862], ["O", 0.4619, 0.0781, 0.438], ["Be", 0.4634, 0.5683, 0.3229], ["P", 0.4195, 0.5864, 0.9124], ["O", 0.8327, 0.0787, 0.5808], ["O", 0.3074, 0.8095, 0.1554], ["O", 0.2756, 0.0498, 0.861], ["O", 0.4665, 0.4463, 0.2773], ["O", 0.1186, 0.8524, 0.0818], ["O", 0.9822, 0.3576, 0.7296], ["O", 0.4086, 0.6902, 0.8291], ["P", 0.4137, 0.0183, 0.328], ["P", 0.1113, 0.5812, 0.1085], ["O", 0.9239, 0.6833, 0.5245], ["O", 0.2941, 0.0443, 0.3327], ["P", 0.6583, 0.6519, 0.3646], ["O", 0.805, 0.8742, 0.5262], ["Be", 0.9261, 0.3494, 0.6044], ["O", 0.9882, 0.15, 0.0591], ["O", 0.5454, 0.3633, 0.7004], ["O", 0.7538, 0.7132, 0.676], ["O", 0.433, 0.8876, 0.3385], ["O", 0.3992, 0.131, 0.005], ["O", 0.398, 0.6652, 0.2683], ["O", 0.7205, 0.9084, 0.9702], ["O", 0.1496, 0.1949, 0.3836], ["O", 0.1566, 0.2351, 0.7529], ["Be", 0.488, 0.1407, 0.1058], ["P", 0.8808, 0.1345, 0.1212], ["Be", 0.3837, 0.7953, 0.271], ["P", 0.7993, 0.7977, 0.0054], ["O", 0.936, 0.6244, 0.741], ["O", 0.9533, 0.5363, 0.3343], ["O", 0.413, 0.6244, 0.0368], ["Be", 0.6337, 0.6945, 0.6878], ["P", 0.5343, 0.3419, 0.2335], ["O", 0.0205, 0.6656, 0.1245], ["Be", 0.8417, 0.2909, 0.2974], ["O", 0.2006, 0.1939, 0.0097], ["O", 0.1169, 0.408, 0.3695], ["Be", 0.5651, 0.4809, 0.7487], ["O", 0.4612, 0.2533, 0.5406], ["O", 0.6352, 0.3947, 0.1604], ["O", 0.205, 0.3304, 0.5404], ["Be", 0.2568, 0.2682, 0.6469], ["P", 0.236, 0.8719, 0.0656], ["O", 0.8155, 0.2312, 0.174], ["Be", 0.8264, 0.686, 0.7771], ["O", 0.5502, 0.6131, 0.4234], ["O", 0.2558, 0.0029, 0.0795], ["P", 0.4477, 0.36, 0.6242], ["O", 0.9405, 0.9898, 0.4149], ["O", 0.4073, 0.6883, 0.6062], ["O", 0.7545, 0.6329, 0.4443], ["O", 0.0915, 0.5874, 0.5995], ["P", 0.4315, 0.7628, 0.7085], ["O", 0.8991, 0.0423, 0.2192], ["O", 0.8294, 0.201, 0.3995], ["O", 0.1405, 0.8057, 0.6199], ["Be", 0.2964, 0.9163, 0.835], ["O", 0.1542, 0.4411, 0.7892], ["P", 0.8842, 0.9654, 0.5351], ["Be", 0.5578, 0.2026, 0.4491], ["O", 0.5146, 0.5105, 0.8763], ["O", 0.8112, 0.2895, 0.6029], ["O", 0.1196, 0.5486, 0.9709], ["P", 0.2866, 0.1012, 0.9879], ["O", 0.7696, 0.4062, 0.3163], ["O", 0.1434, 0.9823, 0.4926], ["O", 0.4407, 0.4679, 0.5487], ["O", 0.0089, 0.2889, 0.515], ["P", 0.0776, 0.3305, 0.7999]]}, "run_times": ["r²SCAN and HSE06 on the channel's crystal in our DFT code (8 atoms): 8 s on 16 vCPUs (Intel Xeon).", "melt, quench and vibrations of the glass with PET-MAD, 6 runs (121 atoms): 2,097 to 3,179 s each on 4 vCPUs (AMD EPYC).", "r²SCAN relaxation of the glass in our DFT code, 6 runs (121 atoms): 246 to 462 s each on 16 vCPUs (Intel Xeon).", "levels of the glass in our DFT code, once with HSE06 and twice with dielectric-dependent PBE0, 6 runs (121 atoms): 298 to 713 s each on 16 vCPUs (Intel Xeon).", "melt and quench of the insulator on the channel with PET-MAD, 10 runs (290 atoms): 1,028 to 1,959 s each on 16 vCPUs (AMD EPYC, Intel Xeon).", "r²SCAN relaxation of the stack in our DFT code, 10 runs (386 atoms): 204 to 654 s each on 16 vCPUs (Intel Xeon)."]}